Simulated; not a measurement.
{"material": "amorphous Ti₀.₈Ca₀.₂O₁.₈ on GaN", "family": "amorphous insulators on GaN and silicon carbide", "design": {"channel": "GaN", "host": "Ti", "guest": "Ca", "share": 0.2, "nitrogen": 0}, "what": "one periodic stack of amorphous Ti₀.₈Ca₀.₂O₁.₈ and GaN(0001), with two interfaces", "formula": "Ca8Ga120Ti32H18N120O81", "method": "Quenched from the melt with the learned potential PET-MAD, and partly relaxed in r²SCAN with the channel's inner planes held. The barriers use this stack's line-up, HSE06 edges for the channel, and dielectric-dependent PBE0 edges for the vibrating glass. The channel is two mirrored halves, whose backs are capped with hydrogen and face each other across a gap.", "check_against_measurements": {"summary": "Barriers for holes were compared with 18 photoemission values from three groups, mostly of simple oxides on GaN. A change of insulator within one group's values was 0.63 eV off, against 1.03 eV for predicting no change, but among the metal oxides alone it was hardly better than predicting no change. Barriers for electrons failed the same check (1.6 eV off, no better than no change), and oxynitrides, the interface's own dipole and the other properties are unchecked.", "properties": {"barrier for holes": {"bar": "missed, with an error in a change of 0.63 eV, where 0.5 was allowed and predicting no change gives 1.03", "least_change_taken_as_resolved": "0.65 eV"}}, "failed": {"barrier for electrons": "an error in a change of 1.63 eV, against a bar of 0.50 and 1.60 for predicting no change"}}, "known_limit": "Against 12 measured cases on GaN and SiC, ten of this method's conduction edges were within about 0.8 eV, as often high as low. MgO's was about 3 eV too low, and that of an oxide of Al and Ti 1.5 eV too high. So a change in the barrier for electrons between insulators was no better than predicting none.", "caveats": ["By our own rule, a cell is partly crystallised if its cations' strongest Bragg peak is over half a perfect crystal's. Glassy ones have 0.15 to 0.4 of it, and some lie between.", "The hybrid's gaps of these glasses can miss those of real films by about 2 eV either way. Silica's is 9.9 eV against a measured 8.9 (Afanas'ev and Stesmans, 2000), and MgO's barriers on GaN are 2.3 eV for holes and 0.1 for electrons, against a measured 1.2 and 2.8 (Supardan and colleagues, 2019)."], "against_photoemission": "This very pair wasn't compared. In the check's TiO₂ on GaN, the insulator's conduction edge over the channel's valence edge is 0.53 eV above one group's measured value, and the barrier for holes is 0.34 eV above one group's measured value. This design may miss by another amount.", "quench_ps": 13.8, "partly_crystallised": false, "strongest_bragg_peak_of_the_cations": 0.267, "barriers_ev": {"electrons": 0.801, "holes": 0.969}, "r2scan_gap_at_one_k_point_ev": 2.377, "largest_force_left_ev_angstrom": 0.236, "structure_from_learned_potential": {"lattice_angstrom": [[9.567, 5.524, 0.0], [-9.567, 5.524, 0.0], [0.0, 0.0, 46.251]], "sites_fractional": [["Ga", 0.004, 0.5033, 0.6076], ["Ga", 0.1665, 0.8335, 0.6075], ["Ga", 0.0047, 0.0018, 0.6038], ["Ga", 0.1698, 0.328, 0.6082], ["Ga", 0.3329, 0.6673, 0.6081], ["Ga", 0.3341, 0.164, 0.6039], ["Ga", 0.5044, 0.5011, 0.6066], ["Ga", 0.6644, 0.8353, 0.6044], ["Ga", 0.4973, 0.997, 0.6072], ["Ga", 0.6645, 0.3334, 0.6077], ["Ga", 0.8357, 0.6704, 0.6053], ["Ga", 0.8331, 0.1642, 0.6081], ["N", 0.1688, 0.6683, 0.593], ["N", 0.3326, 0.9957, 0.5923], ["N", 0.1695, 0.1683, 0.5907], ["N", 0.3345, 0.5, 0.5945], ["N", 0.4971, 0.8318, 0.592], ["N", 0.5005, 0.3343, 0.5923], ["N", 0.6671, 0.6681, 0.5919], ["N", 0.8347, 0.9999, 0.5925], ["N", 0.6662, 0.1663, 0.5944], ["N", 0.8344, 0.4999, 0.5941], ["N", 0.0029, 0.8333, 0.5916], ["N", 0.0022, 0.3331, 0.5951], ["Ga", 0.1674, 0.6673, 0.5509], ["Ga", 0.333, 0.9984, 0.5504], ["Ga", 0.1673, 0.1676, 0.5495], ["Ga", 0.3334, 0.5002, 0.5514], ["Ga", 0.4988, 0.8328, 0.5503], ["Ga", 0.5004, 0.3339, 0.5503], ["Ga", 0.6665, 0.6667, 0.5501], ["Ga", 0.8335, 0.0002, 0.5503], ["Ga", 0.6664, 0.1664, 0.5514], ["Ga", 0.8336, 0.4997, 0.5511], ["Ga", 0.001, 0.8332, 0.55], ["Ga", 0.0006, 0.3333, 0.5516], ["N", 0.0, 0.5, 0.5366], ["N", 0.1667, 0.8333, 0.5366], ["N", 0.0, 0.0, 0.5366], ["N", 0.1667, 0.3333, 0.5366], ["N", 0.3333, 0.6667, 0.5366], ["N", 0.3333, 0.1667, 0.5366], ["N", 0.5, 0.5, 0.5366], ["N", 0.6667, 0.8333, 0.5366], ["N", 0.5, 0.0, 0.5366], ["N", 0.6667, 0.3333, 0.5366], ["N", 0.8333, 0.6667, 0.5366], ["N", 0.8333, 0.1667, 0.5366], ["Ga", 0.0, 0.5, 0.4943], ["Ga", 0.1667, 0.8333, 0.4943], ["Ga", 0.0, 0.0, 0.4943], ["Ga", 0.1667, 0.3333, 0.4943], ["Ga", 0.3333, 0.6667, 0.4943], ["Ga", 0.3333, 0.1667, 0.4943], ["Ga", 0.5, 0.5, 0.4943], ["Ga", 0.6667, 0.8333, 0.4943], ["Ga", 0.5, 0.0, 0.4943], ["Ga", 0.6667, 0.3333, 0.4943], ["Ga", 0.8333, 0.6667, 0.4943], ["Ga", 0.8333, 0.1667, 0.4943], ["N", 0.1667, 0.6667, 0.4805], ["N", 0.3333, 1.0, 0.4805], ["N", 0.1667, 0.1667, 0.4805], ["N", 0.3333, 0.5, 0.4805], ["N", 0.5, 0.8333, 0.4805], ["N", 0.5, 0.3333, 0.4805], ["N", 0.6667, 0.6667, 0.4805], ["N", 0.8333, 1.0, 0.4805], ["N", 0.6667, 0.1667, 0.4805], ["N", 0.8333, 0.5, 0.4805], ["N", 0.0, 0.8333, 0.4805], ["N", 1.0, 0.3333, 0.4805], ["Ga", 0.1667, 0.6667, 0.4382], ["Ga", 0.3333, 1.0, 0.4382], ["Ga", 0.1667, 0.1667, 0.4382], ["Ga", 0.3333, 0.5, 0.4382], ["Ga", 0.5, 0.8333, 0.4382], ["Ga", 0.5, 0.3333, 0.4382], ["Ga", 0.6667, 0.6667, 0.4382], ["Ga", 0.8333, 1.0, 0.4382], ["Ga", 0.6667, 0.1667, 0.4382], ["Ga", 0.8333, 0.5, 0.4382], ["Ga", 0.0, 0.8333, 0.4382], ["Ga", 1.0, 0.3333, 0.4382], ["N", 0.0, 0.5, 0.4243], ["N", 0.1667, 0.8333, 0.4243], ["N", 0.0, 0.0, 0.4243], ["N", 0.1667, 0.3333, 0.4243], ["N", 0.3333, 0.6667, 0.4243], ["N", 0.3333, 0.1667, 0.4243], ["N", 0.5, 0.5, 0.4243], ["N", 0.6667, 0.8333, 0.4243], ["N", 0.5, 0.0, 0.4243], ["N", 0.6667, 0.3333, 0.4243], ["N", 0.8333, 0.6667, 0.4243], ["N", 0.8333, 0.1667, 0.4243], ["Ga", 0.0, 0.5, 0.382], ["Ga", 0.1667, 0.8333, 0.382], ["Ga", 0.0, 0.0, 0.382], ["Ga", 0.1667, 0.3333, 0.382], ["Ga", 0.3333, 0.6667, 0.382], ["Ga", 0.3333, 0.1667, 0.382], ["Ga", 0.5, 0.5, 0.382], ["Ga", 0.6667, 0.8333, 0.382], ["Ga", 0.5, 0.0, 0.382], ["Ga", 0.6667, 0.3333, 0.382], ["Ga", 0.8333, 0.6667, 0.382], ["Ga", 0.8333, 0.1667, 0.382], ["N", 0.1667, 0.6667, 0.3682], ["N", 0.3333, 1.0, 0.3682], ["N", 0.1667, 0.1667, 0.3682], ["N", 0.3333, 0.5, 0.3682], ["N", 0.5, 0.8333, 0.3682], ["N", 0.5, 0.3333, 0.3682], ["N", 0.6667, 0.6667, 0.3682], ["N", 0.8333, 1.0, 0.3682], ["N", 0.6667, 0.1667, 0.3682], ["N", 0.8333, 0.5, 0.3682], ["N", 0.0, 0.8333, 0.3682], ["N", 1.0, 0.3333, 0.3682], ["H", 0.3333, 1.0, 0.3461], ["H", 0.1667, 0.1667, 0.3461], ["H", 0.3333, 0.5, 0.3461], ["H", 0.5, 0.8333, 0.3461], ["H", 0.6667, 0.6667, 0.3461], ["H", 0.6667, 0.1667, 0.3461], ["H", 0.8333, 0.5, 0.3461], ["H", 0.0, 0.8333, 0.3461], ["H", 1.0, 0.3333, 0.3461], ["Ga", 0.9968, 0.4984, 0.9986], ["Ga", 0.1583, 0.8295, 0.999], ["Ga", 0.0003, 0.9982, 0.9978], ["Ga", 0.1682, 0.3361, 0.0006], ["Ga", 0.3266, 0.6643, 0.0027], ["Ga", 0.3291, 0.1638, 0.0023], ["Ga", 0.4959, 0.5002, 0.0002], ["Ga", 0.6645, 0.8344, 0.0], ["Ga", 0.495, 0.996, 0.9988], ["Ga", 0.6605, 0.3272, 0.999], ["Ga", 0.8239, 0.6613, 0.001], ["Ga", 0.8343, 0.1665, 0.9991], ["N", 0.1594, 0.6654, 0.0141], ["N", 0.3285, 0.9933, 0.014], ["N", 0.1622, 0.1652, 0.0139], ["N", 0.3317, 0.499, 0.0152], ["N", 0.4963, 0.8323, 0.0139], ["N", 0.4977, 0.3338, 0.0138], ["N", 0.6612, 0.667, 0.014], ["N", 0.8348, 1.0, 0.0129], ["N", 0.6645, 0.1619, 0.0127], ["N", 0.8267, 0.4939, 0.0135], ["N", 0.9918, 0.8308, 0.0136], ["N", 0.9994, 0.3346, 0.0135], ["Ga", 0.1649, 0.6665, 0.0561], ["Ga", 0.3328, 0.9981, 0.056], ["Ga", 0.1654, 0.1661, 0.0561], ["Ga", 0.3333, 0.4994, 0.0568], ["Ga", 0.5, 0.8339, 0.0561], ["Ga", 0.5004, 0.3339, 0.0561], ["Ga", 0.666, 0.6669, 0.0562], ["Ga", 0.8344, 0.0004, 0.0555], ["Ga", 0.6666, 0.166, 0.0555], ["Ga", 0.8327, 0.4988, 0.0557], ["Ga", 0.9992, 0.8337, 0.0558], ["Ga", 1.0, 0.3339, 0.0558], ["N", 0.0, 0.5, 0.07], ["N", 0.1667, 0.8333, 0.07], ["N", 0.0, 0.0, 0.07], ["N", 0.1667, 0.3333, 0.07], ["N", 0.3333, 0.6667, 0.07], ["N", 0.3333, 0.1667, 0.07], ["N", 0.5, 0.5, 0.07], ["N", 0.6667, 0.8333, 0.07], ["N", 0.5, 0.0, 0.07], ["N", 0.6667, 0.3333, 0.07], ["N", 0.8333, 0.6667, 0.07], ["N", 0.8333, 0.1667, 0.07], ["Ga", 0.0, 0.5, 0.1123], ["Ga", 0.1667, 0.8333, 0.1123], ["Ga", 0.0, 0.0, 0.1123], ["Ga", 0.1667, 0.3333, 0.1123], ["Ga", 0.3333, 0.6667, 0.1123], ["Ga", 0.3333, 0.1667, 0.1123], ["Ga", 0.5, 0.5, 0.1123], ["Ga", 0.6667, 0.8333, 0.1123], ["Ga", 0.5, 0.0, 0.1123], ["Ga", 0.6667, 0.3333, 0.1123], ["Ga", 0.8333, 0.6667, 0.1123], ["Ga", 0.8333, 0.1667, 0.1123], ["N", 0.1667, 0.6667, 0.1261], ["N", 0.3333, 1.0, 0.1261], ["N", 0.1667, 0.1667, 0.1261], ["N", 0.3333, 0.5, 0.1261], ["N", 0.5, 0.8333, 0.1261], ["N", 0.5, 0.3333, 0.1261], ["N", 0.6667, 0.6667, 0.1261], ["N", 0.8333, 1.0, 0.1261], ["N", 0.6667, 0.1667, 0.1261], ["N", 0.8333, 0.5, 0.1261], ["N", 0.0, 0.8333, 0.1261], ["N", 1.0, 0.3333, 0.1261], ["Ga", 0.1667, 0.6667, 0.1685], ["Ga", 0.3333, 1.0, 0.1685], ["Ga", 0.1667, 0.1667, 0.1685], ["Ga", 0.3333, 0.5, 0.1685], ["Ga", 0.5, 0.8333, 0.1685], ["Ga", 0.5, 0.3333, 0.1685], ["Ga", 0.6667, 0.6667, 0.1685], ["Ga", 0.8333, 1.0, 0.1685], ["Ga", 0.6667, 0.1667, 0.1685], ["Ga", 0.8333, 0.5, 0.1685], ["Ga", 0.0, 0.8333, 0.1685], ["Ga", 1.0, 0.3333, 0.1685], ["N", 0.0, 0.5, 0.1823], ["N", 0.1667, 0.8333, 0.1823], ["N", 0.0, 0.0, 0.1823], ["N", 0.1667, 0.3333, 0.1823], ["N", 0.3333, 0.6667, 0.1823], ["N", 0.3333, 0.1667, 0.1823], ["N", 0.5, 0.5, 0.1823], ["N", 0.6667, 0.8333, 0.1823], ["N", 0.5, 0.0, 0.1823], ["N", 0.6667, 0.3333, 0.1823], ["N", 0.8333, 0.6667, 0.1823], ["N", 0.8333, 0.1667, 0.1823], ["Ga", 0.0, 0.5, 0.2246], ["Ga", 0.1667, 0.8333, 0.2246], ["Ga", 0.0, 0.0, 0.2246], ["Ga", 0.1667, 0.3333, 0.2246], ["Ga", 0.3333, 0.6667, 0.2246], ["Ga", 0.3333, 0.1667, 0.2246], ["Ga", 0.5, 0.5, 0.2246], ["Ga", 0.6667, 0.8333, 0.2246], ["Ga", 0.5, 0.0, 0.2246], ["Ga", 0.6667, 0.3333, 0.2246], ["Ga", 0.8333, 0.6667, 0.2246], ["Ga", 0.8333, 0.1667, 0.2246], ["N", 0.1667, 0.6667, 0.2385], ["N", 0.3333, 1.0, 0.2385], ["N", 0.1667, 0.1667, 0.2385], ["N", 0.3333, 0.5, 0.2385], ["N", 0.5, 0.8333, 0.2385], ["N", 0.5, 0.3333, 0.2385], ["N", 0.6667, 0.6667, 0.2385], ["N", 0.8333, 1.0, 0.2385], ["N", 0.6667, 0.1667, 0.2385], ["N", 0.8333, 0.5, 0.2385], ["N", 0.0, 0.8333, 0.2385], ["N", 1.0, 0.3333, 0.2385], ["H", 0.3333, 1.0, 0.2605], ["H", 0.1667, 0.1667, 0.2605], ["H", 0.3333, 0.5, 0.2605], ["H", 0.5, 0.8333, 0.2605], ["H", 0.6667, 0.6667, 0.2605], ["H", 0.6667, 0.1667, 0.2605], ["H", 0.8333, 0.5, 0.2605], ["H", 0.0, 0.8333, 0.2605], ["H", 1.0, 0.3333, 0.2605], ["O", 0.1369, 0.8155, 0.6482], ["Ti", 0.8458, 0.5416, 0.7101], ["O", 0.8804, 0.8758, 0.8384], ["O", 0.998, 0.8818, 0.791], ["O", 0.7418, 0.6511, 0.8084], ["O", 0.5454, 0.1522, 0.9018], ["O", 0.2025, 0.8158, 0.7502], ["O", 0.6452, 0.3442, 0.6468], ["O", 0.7642, 0.9297, 0.7945], ["O", 0.5348, 0.6851, 0.691], ["O", 0.5424, 0.5267, 0.6469], ["O", 0.4907, 0.9926, 0.957], ["O", 0.7729, 0.8142, 0.7378], ["Ti", 0.35, 0.5435, 0.9403], ["O", 0.5015, 0.6676, 0.8062], ["Ti", 0.0248, 0.1893, 0.9435], ["O", 0.2863, 0.9335, 0.8003], ["O", 0.6343, 0.8281, 0.6449], ["Ti", 0.4099, 0.5846, 0.7743], ["O", 0.8839, 0.1526, 0.7077], ["O", 0.3197, 0.4359, 0.8508], ["Ti", 0.9262, 0.6156, 0.9406], ["O", 0.2545, 0.2097, 0.8797], ["O", 0.7867, 0.6251, 0.9614], ["Ti", 0.9386, 0.7421, 0.8243], ["Ti", 0.1851, 0.7344, 0.791], ["Ti", 0.582, 0.3905, 0.6775], ["O", 0.9583, 0.2245, 0.8069], ["O", 0.5338, 0.5338, 0.7562], ["O", 0.6898, 0.365, 0.7047], ["O", 0.9979, 0.505, 0.7021], ["Ti", 0.6188, 0.4882, 0.9318], ["Ca", 0.7056, 0.46, 0.7814], ["O", 0.8382, 0.8831, 0.6814], ["Ca", 0.3565, 0.2935, 0.822], ["O", 0.1983, 0.3027, 0.647], ["O", 0.8195, 0.3404, 0.8744], ["Ti", 0.0065, 0.3472, 0.7148], ["O", 0.4598, 0.7156, 0.9193], ["Ti", 0.6788, 0.702, 0.6635], ["O", 0.3011, 0.6364, 0.9638], ["Ti", 0.6894, 0.7803, 0.8184], ["O", 0.6944, 0.5867, 0.6954], ["Ti", 0.438, 0.2117, 0.8837], ["O", 0.6665, 0.9914, 0.9045], ["O", 0.8506, 0.5913, 0.7454], ["Ti", 0.1879, 0.3388, 0.8771], ["Ti", 0.5601, 0.8867, 0.9352], ["O", 0.6235, 0.8122, 0.8556], ["Ti", 0.1397, 0.026, 0.862], ["O", 0.275, 0.6543, 0.7687], ["Ti", 0.8881, 0.2819, 0.8401], ["O", 0.5525, 0.3473, 0.8575], ["O", 0.0025, 0.6494, 0.7997], ["Ti", 0.6157, 0.67, 0.7275], ["O", 0.9857, 0.35, 0.7538], ["O", 0.1271, 0.0142, 0.6933], ["O", 0.3353, 0.0727, 0.8541], ["O", 0.1812, 0.3436, 0.96], ["Ca", 0.8227, 0.7765, 0.8867], ["O", 0.827, 0.1349, 0.6471], ["O", 0.0534, 0.3585, 0.8566], ["O", 0.3123, 0.7703, 0.6986], ["Ti", 0.4702, 0.0557, 0.7927], ["Ti", 0.1129, 0.9321, 0.9299], ["O", 0.118, 0.1163, 0.8298], ["Ca", 0.7099, 0.978, 0.7472], ["O", 0.7822, 0.4816, 0.918], ["O", 0.4869, 0.512, 0.9597], ["O", 0.05, 0.0178, 0.6424], ["O", 0.6195, 0.9557, 0.6956], ["O", 0.2634, 0.4744, 0.9051], ["Ti", 0.7484, 0.4305, 0.856], ["O", 0.3326, 0.1369, 0.6431], ["O", 0.9788, 0.5032, 0.959], ["Ti", 0.471, 0.8307, 0.6702], ["O", 0.8505, 0.6223, 0.8564], ["Ti", 0.4568, 0.1464, 0.9408], ["O", 0.025, 0.0212, 0.956], ["O", 0.4735, 0.9546, 0.6463], ["O", 0.8675, 0.182, 0.9594], ["O", 0.5041, 0.2297, 0.7915], ["Ti", 0.6108, 0.9677, 0.8652], ["Ca", 0.3972, 0.6462, 0.8698], ["Ti", 0.1185, 0.6712, 0.673], ["O", 0.2836, 0.0195, 0.9147], ["O", 0.1129, 0.8492, 0.8471], ["O", 0.6233, 0.598, 0.9057], ["Ca", 0.335, 0.4897, 0.6756], ["O", 0.4671, 0.3147, 0.9192], ["Ca", 0.0062, 0.8545, 0.742], ["O", 0.6631, 0.8618, 0.9609], ["Ti", 0.231, 0.1707, 0.6666], ["O", 0.3267, 0.6671, 0.6488], ["O", 0.103, 0.8093, 0.9607], ["Ti", 0.7918, 0.0301, 0.6785], ["Ti", 0.9663, 0.016, 0.8038], ["O", 0.0372, 0.1138, 0.7676], ["O", 0.4971, 0.7371, 0.7437], ["O", 0.2683, 0.4034, 0.7848], ["Ti", 0.3527, 0.8043, 0.7394], ["O", 0.1753, 0.388, 0.71], ["O", 0.0337, 0.5381, 0.6471], ["Ti", 0.3167, 0.8914, 0.8435], ["O", 0.3198, 0.129, 0.9638], ["O", 0.0195, 0.2246, 0.9077], ["Ca", 0.7845, 0.2673, 0.9212], ["O", 0.255, 0.7173, 0.826], ["O", 0.7744, 0.1018, 0.8506], ["Ti", 0.0766, 0.2893, 0.777], ["O", 0.0319, 0.9768, 0.8943], ["O", 0.9956, 0.7546, 0.913], ["O", 0.5158, 0.0038, 0.8278], ["O", 0.9916, 0.7226, 0.6932], ["O", 0.8369, 0.7171, 0.6439], ["O", 0.6203, 0.286, 0.9597], ["O", 0.3939, 0.3102, 0.6868], ["Ti", 0.0028, 0.8779, 0.669], ["O", 0.4936, 0.9743, 0.758], ["O", 0.7949, 0.3786, 0.822], ["O", 0.4082, 0.8619, 0.8729]]}, "structure_after_r2scan": {"lattice_angstrom": [[9.567, 5.524, 0.0], [-9.567, 5.524, 0.0], [0.0, 0.0, 46.251]], "sites_fractional": [["Ga", 0.0034, 0.5042, 0.6075], ["Ga", 0.1664, 0.8348, 0.6075], ["Ga", 0.0055, 0.0032, 0.6042], ["Ga", 0.1712, 0.33, 0.6086], ["Ga", 0.3322, 0.6694, 0.6093], ["Ga", 0.3347, 0.1653, 0.6041], ["Ga", 0.5058, 0.5032, 0.6074], ["Ga", 0.6639, 0.836, 0.605], ["Ga", 0.4978, 0.9986, 0.6076], ["Ga", 0.6652, 0.3353, 0.6081], ["Ga", 0.836, 0.6728, 0.6059], ["Ga", 0.834, 0.1657, 0.6083], ["N", 0.1689, 0.6695, 0.5932], ["N", 0.3331, 0.997, 0.5924], ["N", 0.1705, 0.1701, 0.591], ["N", 0.3358, 0.503, 0.5952], ["N", 0.4964, 0.8326, 0.5924], ["N", 0.5012, 0.3363, 0.5926], ["N", 0.6675, 0.6697, 0.5922], ["N", 0.8348, 0.0008, 0.5929], ["N", 0.6669, 0.1679, 0.5946], ["N", 0.8345, 0.5021, 0.5941], ["N", 0.0033, 0.8349, 0.5917], ["N", 0.0032, 0.3345, 0.5952], ["Ga", 0.1676, 0.6676, 0.551], ["Ga", 0.3331, 0.9986, 0.5504], ["Ga", 0.1674, 0.1679, 0.5497], ["Ga", 0.3337, 0.5008, 0.5518], ["Ga", 0.4985, 0.8328, 0.5506], ["Ga", 0.5006, 0.3344, 0.5505], ["Ga", 0.6666, 0.6669, 0.5503], ["Ga", 0.8334, 0.0002, 0.5505], ["Ga", 0.6664, 0.1667, 0.5515], ["Ga", 0.8335, 0.5002, 0.5512], ["Ga", 0.0009, 0.8333, 0.5501], ["Ga", 0.0008, 0.3335, 0.5517], ["N", 0.0, 0.5, 0.5366], ["N", 0.1667, 0.8333, 0.5366], ["N", 0.0, 0.0, 0.5366], ["N", 0.1667, 0.3333, 0.5366], ["N", 0.3333, 0.6667, 0.5366], ["N", 0.3333, 0.1667, 0.5366], ["N", 0.5, 0.5, 0.5366], ["N", 0.6667, 0.8333, 0.5366], ["N", 0.5, 0.0, 0.5366], ["N", 0.6667, 0.3333, 0.5366], ["N", 0.8333, 0.6667, 0.5366], ["N", 0.8333, 0.1667, 0.5366], ["Ga", 0.0, 0.5, 0.4943], ["Ga", 0.1667, 0.8333, 0.4943], ["Ga", 0.0, 0.0, 0.4943], ["Ga", 0.1667, 0.3333, 0.4943], ["Ga", 0.3333, 0.6667, 0.4943], ["Ga", 0.3333, 0.1667, 0.4943], ["Ga", 0.5, 0.5, 0.4943], ["Ga", 0.6667, 0.8333, 0.4943], ["Ga", 0.5, 0.0, 0.4943], ["Ga", 0.6667, 0.3333, 0.4943], ["Ga", 0.8333, 0.6667, 0.4943], ["Ga", 0.8333, 0.1667, 0.4943], ["N", 0.1667, 0.6667, 0.4805], ["N", 0.3333, 1.0, 0.4805], ["N", 0.1667, 0.1667, 0.4805], ["N", 0.3333, 0.5, 0.4805], ["N", 0.5, 0.8333, 0.4805], ["N", 0.5, 0.3333, 0.4805], ["N", 0.6667, 0.6667, 0.4805], ["N", 0.8333, 1.0, 0.4805], ["N", 0.6667, 0.1667, 0.4805], ["N", 0.8333, 0.5, 0.4805], ["N", 0.0, 0.8333, 0.4805], ["N", 1.0, 0.3333, 0.4805], ["Ga", 0.1667, 0.6667, 0.4382], ["Ga", 0.3333, 1.0, 0.4382], ["Ga", 0.1667, 0.1667, 0.4382], ["Ga", 0.3333, 0.5, 0.4382], ["Ga", 0.5, 0.8333, 0.4382], ["Ga", 0.5, 0.3333, 0.4382], ["Ga", 0.6667, 0.6667, 0.4382], ["Ga", 0.8333, 1.0, 0.4382], ["Ga", 0.6667, 0.1667, 0.4382], ["Ga", 0.8333, 0.5, 0.4382], ["Ga", 0.0, 0.8333, 0.4382], ["Ga", 1.0, 0.3333, 0.4382], ["N", 0.0, 0.5, 0.4243], ["N", 0.1667, 0.8333, 0.4243], ["N", 0.0, 0.0, 0.4243], ["N", 0.1667, 0.3333, 0.4243], ["N", 0.3333, 0.6667, 0.4243], ["N", 0.3333, 0.1667, 0.4243], ["N", 0.5, 0.5, 0.4243], ["N", 0.6667, 0.8333, 0.4243], ["N", 0.5, 0.0, 0.4243], ["N", 0.6667, 0.3333, 0.4243], ["N", 0.8333, 0.6667, 0.4243], ["N", 0.8333, 0.1667, 0.4243], ["Ga", 0.0, 0.5, 0.382], ["Ga", 0.1667, 0.8333, 0.382], ["Ga", 0.0, 0.0, 0.382], ["Ga", 0.1667, 0.3333, 0.382], ["Ga", 0.3333, 0.6667, 0.382], ["Ga", 0.3333, 0.1667, 0.382], ["Ga", 0.5, 0.5, 0.382], ["Ga", 0.6667, 0.8333, 0.382], ["Ga", 0.5, 0.0, 0.382], ["Ga", 0.6667, 0.3333, 0.382], ["Ga", 0.8333, 0.6667, 0.382], ["Ga", 0.8333, 0.1667, 0.382], ["N", 0.1667, 0.6667, 0.3682], ["N", 0.3333, 1.0, 0.3682], ["N", 0.1667, 0.1667, 0.3682], ["N", 0.3333, 0.5, 0.3682], ["N", 0.5, 0.8333, 0.3682], ["N", 0.5, 0.3333, 0.3682], ["N", 0.6667, 0.6667, 0.3682], ["N", 0.8333, 1.0, 0.3682], ["N", 0.6667, 0.1667, 0.3682], ["N", 0.8333, 0.5, 0.3682], ["N", 0.0, 0.8333, 0.3682], ["N", 1.0, 0.3333, 0.3682], ["H", 0.3333, 1.0, 0.3461], ["H", 0.1667, 0.1667, 0.3461], ["H", 0.3333, 0.5, 0.3461], ["H", 0.5, 0.8333, 0.3461], ["H", 0.6667, 0.6667, 0.3461], ["H", 0.6667, 0.1667, 0.3461], ["H", 0.8333, 0.5, 0.3461], ["H", 0.0, 0.8333, 0.3461], ["H", 1.0, 0.3333, 0.3461], ["Ga", 0.9978, 0.4999, 0.9978], ["Ga", 0.1619, 0.83, 0.9992], ["Ga", 0.0014, 0.999, 0.9989], ["Ga", 0.1665, 0.3315, 0.9997], ["Ga", 0.3312, 0.664, 0.0005], ["Ga", 0.3284, 0.1612, 0.0001], ["Ga", 0.496, 0.5005, 0.0006], ["Ga", 0.6652, 0.8339, 0.9995], ["Ga", 0.4993, 0.9994, 0.9994], ["Ga", 0.6652, 0.3311, 0.0006], ["Ga", 0.8269, 0.6643, 0.0023], ["Ga", 0.8373, 0.1661, 0.9981], ["N", 0.1636, 0.6647, 0.013], ["N", 0.3311, 0.9948, 0.0136], ["N", 0.1656, 0.1642, 0.0141], ["N", 0.3299, 0.4971, 0.0145], ["N", 0.4986, 0.8338, 0.0136], ["N", 0.4968, 0.3314, 0.0132], ["N", 0.6626, 0.6678, 0.0145], ["N", 0.8347, 0.9994, 0.0129], ["N", 0.6689, 0.1648, 0.013], ["N", 0.8311, 0.4977, 0.0139], ["N", 0.9964, 0.8317, 0.0139], ["N", 0.9997, 0.3351, 0.0127], ["Ga", 0.1658, 0.6662, 0.0555], ["Ga", 0.3331, 0.9988, 0.0558], ["Ga", 0.1665, 0.1664, 0.056], ["Ga", 0.3325, 0.4992, 0.0563], ["Ga", 0.4999, 0.8336, 0.0558], ["Ga", 0.4993, 0.333, 0.0558], ["Ga", 0.6659, 0.6673, 0.0564], ["Ga", 0.8339, 0.0002, 0.0554], ["Ga", 0.6675, 0.1661, 0.0556], ["Ga", 0.8336, 0.4993, 0.0561], ["Ga", 0.0, 0.834, 0.056], ["Ga", 0.9999, 0.3339, 0.0553], ["N", 0.0, 0.5, 0.07], ["N", 0.1667, 0.8333, 0.07], ["N", 0.0, 0.0, 0.07], ["N", 0.1667, 0.3333, 0.07], ["N", 0.3333, 0.6667, 0.07], ["N", 0.3333, 0.1667, 0.07], ["N", 0.5, 0.5, 0.07], ["N", 0.6667, 0.8333, 0.07], ["N", 0.5, 0.0, 0.07], ["N", 0.6667, 0.3333, 0.07], ["N", 0.8333, 0.6667, 0.07], ["N", 0.8333, 0.1667, 0.07], ["Ga", 0.0, 0.5, 0.1123], ["Ga", 0.1667, 0.8333, 0.1123], ["Ga", 0.0, 0.0, 0.1123], ["Ga", 0.1667, 0.3333, 0.1123], ["Ga", 0.3333, 0.6667, 0.1123], ["Ga", 0.3333, 0.1667, 0.1123], ["Ga", 0.5, 0.5, 0.1123], ["Ga", 0.6667, 0.8333, 0.1123], ["Ga", 0.5, 0.0, 0.1123], ["Ga", 0.6667, 0.3333, 0.1123], ["Ga", 0.8333, 0.6667, 0.1123], ["Ga", 0.8333, 0.1667, 0.1123], ["N", 0.1667, 0.6667, 0.1261], ["N", 0.3333, 1.0, 0.1261], ["N", 0.1667, 0.1667, 0.1261], ["N", 0.3333, 0.5, 0.1261], ["N", 0.5, 0.8333, 0.1261], ["N", 0.5, 0.3333, 0.1261], ["N", 0.6667, 0.6667, 0.1261], ["N", 0.8333, 1.0, 0.1261], ["N", 0.6667, 0.1667, 0.1261], ["N", 0.8333, 0.5, 0.1261], ["N", 0.0, 0.8333, 0.1261], ["N", 1.0, 0.3333, 0.1261], ["Ga", 0.1667, 0.6667, 0.1685], ["Ga", 0.3333, 1.0, 0.1685], ["Ga", 0.1667, 0.1667, 0.1685], ["Ga", 0.3333, 0.5, 0.1685], ["Ga", 0.5, 0.8333, 0.1685], ["Ga", 0.5, 0.3333, 0.1685], ["Ga", 0.6667, 0.6667, 0.1685], ["Ga", 0.8333, 1.0, 0.1685], ["Ga", 0.6667, 0.1667, 0.1685], ["Ga", 0.8333, 0.5, 0.1685], ["Ga", 0.0, 0.8333, 0.1685], ["Ga", 1.0, 0.3333, 0.1685], ["N", 0.0, 0.5, 0.1823], ["N", 0.1667, 0.8333, 0.1823], ["N", 0.0, 0.0, 0.1823], ["N", 0.1667, 0.3333, 0.1823], ["N", 0.3333, 0.6667, 0.1823], ["N", 0.3333, 0.1667, 0.1823], ["N", 0.5, 0.5, 0.1823], ["N", 0.6667, 0.8333, 0.1823], ["N", 0.5, 0.0, 0.1823], ["N", 0.6667, 0.3333, 0.1823], ["N", 0.8333, 0.6667, 0.1823], ["N", 0.8333, 0.1667, 0.1823], ["Ga", 0.0, 0.5, 0.2246], ["Ga", 0.1667, 0.8333, 0.2246], ["Ga", 0.0, 0.0, 0.2246], ["Ga", 0.1667, 0.3333, 0.2246], ["Ga", 0.3333, 0.6667, 0.2246], ["Ga", 0.3333, 0.1667, 0.2246], ["Ga", 0.5, 0.5, 0.2246], ["Ga", 0.6667, 0.8333, 0.2246], ["Ga", 0.5, 0.0, 0.2246], ["Ga", 0.6667, 0.3333, 0.2246], ["Ga", 0.8333, 0.6667, 0.2246], ["Ga", 0.8333, 0.1667, 0.2246], ["N", 0.1667, 0.6667, 0.2385], ["N", 0.3333, 1.0, 0.2385], ["N", 0.1667, 0.1667, 0.2385], ["N", 0.3333, 0.5, 0.2385], ["N", 0.5, 0.8333, 0.2385], ["N", 0.5, 0.3333, 0.2385], ["N", 0.6667, 0.6667, 0.2385], ["N", 0.8333, 1.0, 0.2385], ["N", 0.6667, 0.1667, 0.2385], ["N", 0.8333, 0.5, 0.2385], ["N", 0.0, 0.8333, 0.2385], ["N", 1.0, 0.3333, 0.2385], ["H", 0.3333, 1.0, 0.2605], ["H", 0.1667, 0.1667, 0.2605], ["H", 0.3333, 0.5, 0.2605], ["H", 0.5, 0.8333, 0.2605], ["H", 0.6667, 0.6667, 0.2605], ["H", 0.6667, 0.1667, 0.2605], ["H", 0.8333, 0.5, 0.2605], ["H", 0.0, 0.8333, 0.2605], ["H", 1.0, 0.3333, 0.2605], ["O", 0.1398, 0.8199, 0.6481], ["Ti", 0.8539, 0.5557, 0.7113], ["O", 0.8861, 0.9135, 0.8426], ["O", 0.0193, 0.9326, 0.7972], ["O", 0.7662, 0.6979, 0.8101], ["O", 0.5502, 0.1692, 0.9041], ["O", 0.2128, 0.8438, 0.7518], ["O", 0.648, 0.3503, 0.6472], ["O", 0.7837, 0.9708, 0.7968], ["O", 0.5368, 0.6943, 0.692], ["O", 0.5458, 0.5329, 0.6478], ["O", 0.5153, 0.0205, 0.9581], ["O", 0.7823, 0.8349, 0.7392], ["Ti", 0.4328, 0.6217, 0.934], ["O", 0.5147, 0.7047, 0.809], ["Ti", 0.0221, 0.1793, 0.9388], ["O", 0.2995, 0.9765, 0.8009], ["O", 0.6307, 0.8275, 0.6451], ["Ti", 0.4271, 0.6202, 0.7766], ["O", 0.8899, 0.1633, 0.7091], ["O", 0.3384, 0.467, 0.8513], ["Ti", 0.9417, 0.6443, 0.9406], ["O", 0.2787, 0.257, 0.8855], ["O", 0.8007, 0.6418, 0.9622], ["Ti", 0.9602, 0.7928, 0.8283], ["Ti", 0.2039, 0.7761, 0.7929], ["Ti", 0.5889, 0.4005, 0.678], ["O", 0.9859, 0.2684, 0.8111], ["O", 0.5488, 0.5647, 0.7591], ["O", 0.7009, 0.3798, 0.7051], ["O", 0.0056, 0.5165, 0.7029], ["Ti", 0.6338, 0.5151, 0.9342], ["Ca", 0.731, 0.4979, 0.787], ["O", 0.842, 0.8919, 0.6817], ["Ca", 0.3591, 0.314, 0.8227], ["O", 0.2033, 0.3091, 0.6475], ["O", 0.8522, 0.3818, 0.8793], ["Ti", 0.0115, 0.3588, 0.7162], ["O", 0.4836, 0.7897, 0.9144], ["Ti", 0.6824, 0.7088, 0.6645], ["O", 0.3383, 0.6487, 0.9616], ["Ti", 0.7068, 0.8209, 0.8203], ["O", 0.6992, 0.5989, 0.6969], ["Ti", 0.4556, 0.2491, 0.8852], ["O", 0.7108, 0.0387, 0.9047], ["O", 0.8606, 0.6077, 0.747], ["Ti", 0.2109, 0.3857, 0.8793], ["Ti", 0.5995, 0.9378, 0.9354], ["O", 0.6336, 0.8507, 0.8569], ["Ti", 0.1595, 0.0676, 0.8728], ["O", 0.2906, 0.6891, 0.7714], ["Ti", 0.9155, 0.3349, 0.8442], ["O", 0.5845, 0.3922, 0.8633], ["O", 0.0223, 0.7006, 0.8017], ["Ti", 0.6238, 0.6901, 0.7289], ["O", 0.9852, 0.3635, 0.7548], ["O", 0.1342, 0.0243, 0.6931], ["O", 0.3613, 0.1325, 0.853], ["O", 0.1593, 0.3075, 0.9605], ["Ca", 0.8219, 0.8207, 0.8906], ["O", 0.8322, 0.1402, 0.6475], ["O", 0.0894, 0.4284, 0.8583], ["O", 0.3239, 0.7883, 0.7003], ["Ti", 0.4857, 0.0937, 0.792], ["Ti", 0.1267, 0.9548, 0.9331], ["O", 0.1256, 0.1523, 0.839], ["Ca", 0.719, 0.0005, 0.7482], ["O", 0.7942, 0.5204, 0.9154], ["O", 0.5065, 0.5271, 0.9612], ["O", 0.0541, 0.0224, 0.6425], ["O", 0.6272, 0.967, 0.6959], ["O", 0.3074, 0.5257, 0.9056], ["Ti", 0.7793, 0.4806, 0.864], ["O", 0.3382, 0.1415, 0.6432], ["O", 0.9749, 0.5102, 0.9579], ["Ti", 0.4765, 0.8401, 0.6714], ["O", 0.8672, 0.6713, 0.8605], ["Ti", 0.4885, 0.1789, 0.9414], ["O", 0.0239, 0.0132, 0.9585], ["O", 0.4774, 0.9605, 0.6467], ["O", 0.862, 0.1655, 0.9578], ["O", 0.527, 0.2709, 0.7924], ["Ti", 0.6341, 0.0119, 0.8671], ["Ca", 0.3901, 0.6894, 0.8607], ["Ti", 0.1225, 0.674, 0.672], ["O", 0.2665, 0.0371, 0.9064], ["O", 0.1325, 0.9011, 0.8517], ["O", 0.6154, 0.6351, 0.9125], ["Ca", 0.3385, 0.4955, 0.6767], ["O", 0.4854, 0.3389, 0.9225], ["Ca", 0.0044, 0.8598, 0.7496], ["O", 0.6572, 0.8501, 0.9596], ["Ti", 0.2376, 0.1768, 0.6666], ["O", 0.3196, 0.6722, 0.6504], ["O", 0.1165, 0.8125, 0.9601], ["Ti", 0.8006, 0.0415, 0.6796], ["Ti", 0.9835, 0.0667, 0.8109], ["O", 0.0663, 0.156, 0.7737], ["O", 0.5088, 0.7627, 0.7448], ["O", 0.2852, 0.4412, 0.7866], ["Ti", 0.363, 0.8306, 0.7405], ["O", 0.1808, 0.3991, 0.712], ["O", 0.0296, 0.5397, 0.647], ["Ti", 0.3369, 0.9493, 0.844], ["O", 0.322, 0.1192, 0.9608], ["O", 0.0346, 0.2779, 0.9077], ["Ca", 0.8372, 0.3142, 0.9249], ["O", 0.274, 0.7661, 0.8285], ["O", 0.7915, 0.1484, 0.8509], ["Ti", 0.0932, 0.3265, 0.7794], ["O", 0.0332, 0.0315, 0.9028], ["O", 0.9966, 0.7911, 0.9145], ["O", 0.5349, 0.0481, 0.826], ["O", 0.9959, 0.7289, 0.6927], ["O", 0.8374, 0.7226, 0.6442], ["O", 0.6446, 0.3124, 0.9604], ["O", 0.4009, 0.3175, 0.687], ["Ti", 0.0075, 0.8854, 0.67], ["O", 0.5045, 0.0011, 0.7583], ["O", 0.8261, 0.4331, 0.8285], ["O", 0.4336, 0.9217, 0.8721]]}, "definitions": "The barrier for holes is the channel's valence edge less the insulator's, and that for electrons is the insulator's conduction edge less the channel's. By our own rule, the glass's valence edge passes over one filled level for every 20 anions, which in oxides usually puts it 0.2 to 0.7 eV under the highest, and with nitrogen can put it further. Its conduction edge passes over up to as many empty levels that are spread over fewer than ten atoms.", "run_times": ["r²SCAN and HSE06 on the channel's crystal (4 atoms): 11 s on 16 vCPUs (Intel Xeon).", "melt, quench and vibrations of the glass with PET-MAD, 6 runs (112 atoms): 832 to 1,968 s each on 4 vCPUs (AMD EPYC, Intel Xeon).", "r²SCAN relaxation of the glass in the DFT code, 6 runs (112 atoms): 443 to 1,408 s each on 16 vCPUs (Intel Xeon).", "levels of the glass in the DFT code, once with HSE06 and twice with dielectric-dependent PBE0, 6 runs (112 atoms): 625 to 1,072 s each on 16 vCPUs (Intel Xeon).", "melt and quench of the insulator on the channel with PET-MAD, 10 runs (289 atoms): 631 to 1,719 s each on 16 vCPUs (AMD EPYC, Intel Xeon).", "r²SCAN relaxation of the stack in the DFT code, 10 runs (379 atoms): 411 to 1,084 s each on 16 vCPUs (Intel Xeon)."]}